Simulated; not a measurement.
{"formula": "GeSiTe3", "space_group": "P-31m", "property": "band gap", "method": {"name": "HSE06, without phonons or spin–orbit coupling, but for the values that name the coupling", "program": "dft", "known_error": "In our tests HSE06 closed several narrow gaps, of up to 0.3 eV, and an optical one of 0.75 eV. A zero can also be false where the real crystal has a lower symmetry."}, "notes": ["The calculation keeps the crystal's symmetry, so it could miss a gap that needs orbitals or charges to order, or atoms to pair."], "structure": {"cell": {"a": 6.88, "c": 7.075}, "sites": [["Ge", "2c", "1/3", "2/3", 0], ["Si", "2e", 0, 0, 0.1633], ["Te", "6k", 0.3491, 0, 0.2658]], "relaxed_in": "r²SCAN+rVV10", "starting_structure": "a calculated one from the Open Quantum Materials Database"}, "values": {"band_gap_eV": 0.0, "band_gap_with_spin_orbit_eV": 0.0}, "ground_state": {"method": "r²SCAN+rVV10", "program": "dft", "energy_above_hull_meV_per_atom": 10, "band_gap_eV": 0.0, "band_gap_with_spin_orbit_eV": 0.0, "magnetic_order": "none"}, "notes_on_the_results": {"notes": ["When HSE06 is made self-consistent with spin–orbit coupling, there is still no gap."]}, "run_times": {"this_property": ["HSE06 single point with band energies (10 atoms, 4×4×4 k-mesh, bands at 5 k-points): 66 s on 16 vCPUs (AMD EPYC).", "r²SCAN+SOC single point with band energies (10 atoms, 5×5×5 k-mesh, with a search for the band edges): 4.3 min on 16 vCPUs (AMD EPYC).", "HSE06+SOC single point with band energies (10 atoms, 4×4×4 k-mesh, bands at 4 k-points): 6.6 min on 32 vCPUs (AMD EPYC).", "r²SCAN single point, 2 runs (10 atoms): 6 s (4×4×4 k-mesh) and 13 s (7×7×7 k-mesh) on 4 vCPUs (AMD EPYC).", "r²SCAN single point with band energies (10 atoms, 192 k-points, bands at 116 k-points): 15 s on 16 vCPUs (Intel Xeon).", "Together these used 5.0 vCPU-hours."]}}